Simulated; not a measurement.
{"formula": "Zr5Sn3N", "space_group": "P6_3/mcm", "property": "electron–phonon coupling and superconductivity", "method": {"name": "Harmonic phonons and their coupling to the electrons by linear response in r²SCAN, without spin–orbit coupling, and then the isotropic Eliashberg equations, with an assumed μ* of 0.13, the conventional value (arXiv:cond-mat/9604124), which we take at the phonons' root mean square energy", "program": "dft", "known_error": "In our tests on 39 superconductors it gave 0.3 to 5.5 times the measured transition temperature, and typically 1.3 times, on 20 its λ was typically 1.5 times the value inferred from experiment, and a few metals that hardly superconduct, or don't, got transitions of up to 12 K."}, "notes": ["The mesh of phonons stands for a supercell 12 Å wide. The electrons' smearing of 0.4 eV, with which the phonons were calculated, can hide a weak charge-density wave. For the sums over the Fermi surface, the phonons and their coupling were interpolated onto a much denser mesh.", "Our own script gets the gap at 0 K, which is Δ and not 2Δ, from the isotropic transition by Mitrović's fit, the coherence length from that gap, and the penetration depth from λ and the plasma energy, as means over directions for a crystal without defects."], "caution": "Some of these results are doubtful; see the notes after them.", "values": {"electron_phonon_coupling_lambda": 0.44, "lambda_by_the_element_that_moves": {"Zr": 0.23, "Sn": 0.17, "N": 0.04}, "three_lowest_branches_share_of_lambda_percent": 14, "most_strongly_coupled_share_of_the_zone_that_gives_half_of_lambda_percent": 42, "superconducting_temperature_K": 0.54, "superconducting_temperature_at_other_mu_star_K": {"0.10": 1.1, "0.16": 0.22}, "superconducting_temperature_anisotropic_K": 0.54, "superconducting_temperature_by_mcmillans_formula_K": 0.62, "superconducting_temperature_by_allen_and_dynes_formula_K": 0.63, "superconducting_gap_meV": 0.082, "london_penetration_depth_nm": 95, "coherence_length_nm": 550, "sommerfeld_coefficient_with_phonon_enhancement_mJ_per_K2_per_mol_of_formula_units": 16, "states_of_both_spins_at_fermi_level_per_eV_per_atom": 0.51, "plasma_energy_eV": 2.5, "root_mean_square_fermi_speed_1e6_m_per_s": 0.3, "coupling_weighted_logarithmic_mean_phonon_energy_meV": 16, "coupling_weighted_root_mean_square_phonon_energy_meV": 21, "lambda_times_mean_square_phonon_energy_meV2": 200, "phonon_energy_below_which_half_of_lambda_lies_meV": 14, "highest_phonon_energy_meV": 63}, "structure": {"cell": {"a": 8.451, "c": 5.781}, "sites": [["Zr", "4d", "1/3", "2/3", 0], ["Zr", "6g", 0.2205, 0, 0.25], ["Sn", "6g", 0.5946, 0, 0.25], ["N", "2b", 0, 0, 0]], "relaxed_in": "r²SCAN", "starting_structure": "a calculated one from the Materials Project"}, "ground_state": {"method": "r²SCAN", "program": "dft", "energy_above_hull_meV_per_atom": 0, "magnetic_order": "none"}, "notes_on_the_results": {"notes": ["The anisotropic transition temperature is from equations that let the gap vary over the Fermi surface, and follow the density of states away from the Fermi level. At a quarter of that temperature, the middle 90% of the states at the Fermi level have gaps of 0.066 to 0.091 meV, a spread of 32% of their mean. With a transition under 1 K, that spread is unsure, and isn't among the values.", "With an eighth of the points on the mesh for the Fermi surface, λ comes out 1% higher, and the transition within 0.1 K. The full mesh's density of states is within 3% of the converged one. The phonons' own mesh wasn't refined."]}, "run_times": {"this_property": ["r²SCAN single point (18 atoms, 36 k-points): 10 s on 4 vCPUs (AMD EPYC).", "r²SCAN single point (18 atoms, 324 k-points): 9 s on 16 vCPUs (AMD EPYC).", "r²SCAN relaxation (18 atoms, 175 k-points, 2 steps): 7 s on 16 vCPUs (AMD EPYC).", "r²SCAN DFPT electron–phonon coupling with its ground state, Boltzmann resistivity and Eliashberg equations (18 atoms, 6×6×6 k-mesh, 2×2×2 q-mesh, 14×14×14 fine k- and q-mesh): 20 min on 60 vCPUs (AMD EPYC).", "Together these used 20 vCPU-hours."]}}